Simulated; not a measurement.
{"formula": "FeScTeO6", "space_group": "P4_2nm", "property": "band gap and magnetic moments under pressure", "method": {"name": "r²SCAN+U (U = 2.5 eV on Fe), from cells of slightly less and more volume with the shape and atoms relaxed, at 0 K", "program": "dft", "known_error": "In our tests of r²SCAN on nine mostly stiff crystals without moments, the gap's dE/d ln V was on average 1.0 eV from the measured one and its dE/dP 7 meV per GPa, though a soft crystal's error per GPa can be many times that, and those tests say nothing of a magnet's slopes."}, "notes": ["The slopes leave out spin–orbit coupling, which can change them.", "The remaining notes are on the crystal's structure and ground state.", "In our tests on oxides, the gap in r²SCAN with a U missed measured ones by 0.5 eV on average, and was about as often too wide as too narrow.", "r²SCAN+U can choose the wrong magnetic order, or give one to a crystal that really has none."], "structure": {"cell": {"a": 4.687, "c": 9.28}, "sites": [["Fe", "2a", 0, 0, 0], ["Sc", "2a", 0, 0, 0.3291], ["Te", "2a", 0, 0, 0.6646], ["O", "4c", 0.186, 0.186, 0.8241], ["O", "4c", 0.1942, 0.1942, 0.5103], ["O", "4c", 0.2079, 0.2079, 0.1609]], "relaxed_in": "r²SCAN+U (U = 2.5 eV on Fe)", "starting_structure": "a calculated one from the Alexandria database"}, "values": {"gap_slope_with_pressure_meV_per_GPa": 16.9, "gap_slope_with_log_volume_eV": -3.26, "least_direct_gap_slope_with_log_volume_eV": -3.18, "log_moment_slope_with_log_volume": 0.03, "hydrostatic_bulk_modulus_GPa": 193}, "ground_state": {"method": "r²SCAN+U", "program": "dft", "energy_above_hull_meV_per_atom": 18, "band_gap_eV": 2.21, "band_gap_with_spin_orbit_eV": 2.21, "magnetic_order": "antiferromagnetic"}, "notes_on_the_results": {"notes": ["With 2% less and more volume (steps of 0.02 in ln V), and the shape and atoms relaxed, in the same magnetic order, the pressure changes by +4.04 and −3.67 GPa, which is a bulk modulus of 193 GPa. Each 1% of volume changes a by 0.39% and c by 0.22%.", "The r²SCAN+U gap changes by +66 meV when squeezed and by −64 meV when stretched, so dE/d ln V is −3.26 eV and dE/dP is 16.9 meV per GPa.", "The least direct gap changes by +64 meV when squeezed and by −63 meV when stretched, so its dE/d ln V is −3.18 eV and its dE/dP is 16.5 meV per GPa.", "The integral of the spin density's size, which is 0.55 μB per atom, changes by −0.06% when squeezed and by +0.05% when stretched, so d ln m/d ln V is 0.03."]}, "run_times": {"this_property": ["r²SCAN+U relaxation in a fixed cell, 7 runs (36 atoms, 90 k-points, spin-polarised): from 81 s (2 steps) to 4.3 min (5 steps) on 16 vCPUs (Intel Xeon), summing to 20 min.", "r²SCAN+U single point with band energies, 3 runs (36 atoms, 90 k-points, spin-polarised): from 1.7 min (bands at 70 k-points) to 2.3 min (bands at 48 k-points) on 16 vCPUs (Intel Xeon), summing to 5.8 min.", "Together these used 7.0 vCPU-hours."]}}